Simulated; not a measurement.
{"formula": "LiCuO", "space_group": "I4/mmm", "property": "electronic permittivity and Born charges", "method": {"name": "HSE06 perturbation theory, with the ions held, on the structure from r²SCAN", "program": "dft", "known_error": "In our tests of HSE06 on 19 crystals without moments, the electronic permittivity was typically 2% from the measured one, and at worst 35% too low."}, "notes": ["The indices and the reflectance, at normal incidence, hold well below the gap and above the vibrations, and the polarisability is by Clausius and Mossotti's relation. A single permittivity is a mean over directions, and the single index and the reflectance follow from the mean electronic permittivity. The principal indices are listed lowest first, and the birefringence is their spread.", "Tensors have x along a and y in the plane of a and b, and a Born tensor is that of the atom at its site's listed position, with a row for each direction of the field.", "The structure's stability wasn't tested in HSE06.", "The remaining notes are on the crystal's structure and ground state.", "r²SCAN puts Cu's and Ag's filled d levels too high, so such a compound's gap is typically 0.8 to 1.5 eV too narrow, and can close."], "caution": "Some of these results are doubtful; see the notes after them.", "values": {"electronic_permittivity": 4.54, "refractive_index": 2.13, "principal_refractive_indices": [2.065, 2.163, 2.163], "birefringence": 0.098, "reflectance_below_the_gap": 0.131, "electronic_polarisability_Å3_per_formula_unit": 4.35, "electronic_permittivity_tensor": [[4.68, 0, 0], [0, 4.68, 0], [0, 0, 4.26]], "born_charges_e": [{"site": "Li", "mean": 1.08, "tensor": [[0.86, 0, 0], [0, 1.22, 0], [0, 0, 1.15]]}, {"site": "Cu", "mean": 0.59, "tensor": [[0.87, -0.62, 0], [-0.62, 0.87, 0], [0, 0, 0.03]]}, {"site": "O", "mean": -1.67, "tensor": [[-1.58, 0, 0], [0, -2.24, 0], [0, 0, -1.18]]}]}, "structure": {"cell": {"a": 8.394, "c": 3.824}, "sites": [["Li", "8i", 0.3518, 0, 0], ["Cu", "8h", 0.3412, 0.3412, 0], ["O", "8j", 0.1904, 0.5, 0]], "relaxed_in": "r²SCAN", "starting_structure": "a measured one from the Crystallography Open Database"}, "ground_state": {"method": "r²SCAN", "program": "dft", "energy_above_hull_meV_per_atom": 0, "magnetic_order": "none"}, "notes_on_the_results": {"notes": ["Where the gap without exact exchange is narrow or closed, as it is here, HSE06's electronic permittivity can be far off."]}, "run_times": {"this_property": ["HSE06 single point (12 atoms, 45 k-points): 7 s on 16 vCPUs (AMD EPYC).", "HSE06 DFPT permittivity and Born charges with their ground state (12 atoms, 45 k-points, further k-points of its own for the field's response): 43 s on 16 vCPUs (AMD EPYC).", "Together these used 13 vCPU-minutes."]}}